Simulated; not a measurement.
{"formula": "Pb2HgO2(SO4)", "space_group": "P-1", "property": "refractive index and optical absorption", "method": {"name": "r²SCAN+rVV10 by independent particles, moved to HSE06's gap, without excitons, local fields, phonons or spin–orbit coupling", "program": "dft", "known_error": "In our tests on 54 crystals with direct gaps over 1.2 eV, it missed the refractive index measured below the gap by 3% on average, while Abbe numbers were about a quarter too high, and absorption near the edge was often only half the measured."}, "notes": ["Local fields would lower the index and the absorption most for light polarised perpendicular to its chains. If p, d or f levels of Pb and Hg form a band edge, spin–orbit coupling mixes them, which can shrink the spread between polarisations.", "The onsets share the error of HSE06's gap. In our tests on 150 semiconductors to which it gave 1 to 4 eV, HSE06 missed the measured gap by 0.3 eV on average, and was up to about 1 eV too narrow in ionic ones.", "Coordinates of k are in the reciprocal axes of the conventional cell.", "The remaining notes are on the crystal's structure and ground state.", "The gap in r²SCAN+rVV10 is typically 20 to 30% too narrow, by our tests."], "caution": "Some of these results are doubtful; see the notes after them.", "values": {"refractive_index_at_long_wavelengths": 2.02, "electronic_permittivity": 4.07, "refractive_index_at_589_nm": 2.07, "refractive_index_at_589_nm_by_polarisation": {"at 41° from b": 2.02, "at 17° from c": 2.07, "at 11° from a": 2.12}, "birefringence_at_long_wavelengths": 0.095, "birefringence_at_589_nm": 0.1, "abbe_number": 26, "onset_of_direct_absorption_at_1_per_μm_eV": 3.93, "onset_above_band_gap_eV": 0.13, "onset_of_direct_absorption_at_10_per_μm_eV": 4.66, "direct_absorption_at_589_nm_per_μm": 0, "efficiency_of_an_ideal_solar_cell_0.5_μm_thick_by_direct_absorption_percent": 0.1}, "structure": {"cell": {"a": 6.449, "b": 7.037, "c": 7.637, "alpha": 98.6, "beta": 91.23, "gamma": 110.35}, "sites": [["Pb", "2i", 0.1817, 0.2541, 0.4243], ["Pb", "2i", 0.208, 0.2635, 0.8937], ["Hg", "2i", 0.3207, 0.7905, 0.3424], ["S", "2i", 0.2992, 0.7433, 0.8259], ["O", "2i", 0.0631, 0.8902, 0.3571], ["O", "2i", 0.1332, 0.5532, 0.7224], ["O", "2i", 0.1914, 0.8966, 0.8754], ["O", "2i", 0.3783, 0.688, -0.0111], ["O", "2i", 0.417, 0.2991, 0.6636], ["O", "2i", 0.5121, 0.1718, 0.2808]], "relaxed_in": "r²SCAN+rVV10", "starting_structure": "a calculated one from the Open Quantum Materials Database"}, "ground_state": {"method": "r²SCAN+rVV10", "program": "dft", "energy_above_hull_meV_per_atom": 0, "magnetic_order": "none"}, "notes_on_the_results": {"notes": ["Every transition is moved up by 0.79 eV, which makes the least direct gap 3.93 eV, as in HSE06. The band gap in HSE06 is 3.81 eV, and without phonons nothing is absorbed between the two.", "The transition across r²SCAN+rVV10's least direct gap, at the zone-boundary point k = (0, 0.5, 0), is allowed: its Kane energy 2|p|²/m is 1.45 eV, as a mean over polarisations.", "Some polarisation reaches 1 per μm at 3.93 eV, and at 4.51 eV all of them do, a spread of 0.58 eV. The first polarisation lies at 26° from c and the last at 13° from a, 81° apart.", "Up to 11 eV, the mean ε₂, smoothed by 0.1 eV, has peaks of 5.3 at 7.2 eV and 4.3 at 8.6 eV.", "Spin–orbit coupling, which is left out, narrows the least direct gap by 0.13 eV, and may move the onsets by as much.", "The remaining notes are on the crystal's structure and ground state.", "The crystal's relaxation moved far from the starting structure."]}, "run_times": {"this_property": ["HSE06 single point with band energies (20 atoms, 36 k-points, bands at 7 k-points): 29 s on 16 vCPUs (AMD EPYC).", "r²SCAN+rVV10 single point with independent-particle optics (20 atoms, 60 k-points, 156 bands, k·p interpolation between the k-points): 38 s on 16 vCPUs (AMD EPYC).", "r²SCAN+rVV10 single point with independent-particle optics (20 atoms, 60 k-points, 1 k-point for the optics, 34 empty bands): 16 s on 16 vCPUs (AMD EPYC).", "Together these used 22 vCPU-minutes."]}}